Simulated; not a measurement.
{"formula": "Sr3CrN3", "space_group": "P6_3/m", "property": "Bader charges", "method": {"name": "r²SCAN, with Bader's analysis of the density", "program": "our DFT code", "known_error": "In our tests on over 100 crystals, our DFT code's and VASP's mean charges of an element differed by 0.01 e in the median, and by about 0.3 e at most, in perchlorates, where our DFT code's match a calculation with all the electrons."}, "notes": ["A Bader charge is not an oxidation state: in a salt it's usually smaller, and in an alloy it also counts how the atoms share the space.", "Our own script averages the atoms' charges, and gives any maximum of the density on a bond between two like atoms of a non-metal or metalloid to those atoms.", "Electrons between the atoms, as in an electride, count as an atom's unless the density has a maximum there."], "caution": "The crystal's structure or ground state is in some doubt; see the notes after the results.", "values": {"mean_charges_e": {"Sr": 1.38, "Cr": 1.07, "N": -1.63}, "mean_basin_volumes_Å3": {"Sr": 20.1, "Cr": 14.8, "N": 18.3}, "electrons_outside_the_atoms_per_formula_unit": 0.32}, "structure": {"cell": {"a": 7.787, "c": 5.211}, "sites": [["Sr", "6h", 0.357, 0.0833, 0.25], ["Cr", "2c", "1/3", "2/3", 0.25], ["N", "6h", 0.1224, 0.6839, 0.25]], "relaxed_in": "r²SCAN", "starting_structure": "a calculated one from the Materials Project"}, "ground_state": {"method": "r²SCAN", "program": "our DFT code", "energy_above_hull_meV_per_atom": 0, "magnetic_order": "none"}, "notes_on_the_results": {"notes": ["The density has maxima away from the nuclei, whose 0.32 electrons per formula unit belong to no atom.", "The basins leave out 5% of the cell, where the density is under 0.001 electrons per bohr³ or belongs to no atom.", "The remaining notes are on the crystal's structure and ground state.", "The ground state's bands, in r²SCAN, touch or overlap only slightly, and that functional can close a real gap."]}, "run_times": {"this_property": ["Our DFT code, r²SCAN single point with Bader charges (14 atoms, 490 k-points): 5 s on 16 vCPUs (AMD EPYC)."]}}